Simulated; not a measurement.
{"formula": "La4N2Se2S", "space_group": "C2/m", "property": "refractive index and optical absorption", "method": {"name": "r²SCAN by independent particles, moved to HSE06's gap, without excitons, local fields, phonons or spin–orbit coupling", "program": "dft", "known_error": "In our tests on 54 crystals with direct gaps over 1.2 eV, it missed the refractive index measured below the gap by 3% on average, while Abbe numbers were about a quarter too high, and absorption near the edge was often only half the measured."}, "notes": ["r²SCAN misplaces the f levels of La, so the transitions from or to them are unreliable.", "The onsets share the error of HSE06's gap. In our tests on 150 semiconductors to which it gave 1 to 4 eV, HSE06 missed the measured gap by 0.3 eV on average, and was up to about 1 eV too narrow in ionic ones.", "The remaining notes are on the crystal's structure and ground state.", "The gap in r²SCAN is typically 20 to 30% too narrow, by our tests."], "caution": "Some of these results are doubtful; see the notes after them.", "values": {"refractive_index_at_long_wavelengths": 2.58, "electronic_permittivity": 6.63, "refractive_index_at_589_nm": 2.82, "refractive_index_at_589_nm_by_polarisation": {"at 10° from c": 2.77, "along b": 2.81, "nearly perpendicular to the bc plane": 2.89}, "birefringence_at_long_wavelengths": 0.104, "birefringence_at_589_nm": 0.126, "abbe_number": null, "onset_of_direct_absorption_at_1_per_μm_eV": 2.21, "onset_above_band_gap_eV": 0.57, "onset_of_direct_absorption_at_10_per_μm_eV": 3.5, "direct_absorption_at_589_nm_per_μm": 0.55, "efficiency_of_an_ideal_solar_cell_0.5_μm_thick_by_direct_absorption_percent": 15.1}, "structure": {"cell": {"a": 15.572, "b": 4.08, "c": 7.435, "beta": 109.98}, "sites": [["La", "4i", 0.2131, 0, 0.1705], ["La", "4i", 0.4632, 0, 0.2432], ["N", "4i", 0.3277, 0, 0.0183], ["Se", "4i", 0.1275, 0, 0.5377], ["S", "2a", 0, 0, 0]], "relaxed_in": "r²SCAN", "starting_structure": "a calculated one from the Alexandria database"}, "ground_state": {"method": "r²SCAN", "program": "dft", "energy_above_hull_meV_per_atom": 21, "magnetic_order": "none"}, "notes_on_the_results": {"notes": ["Every transition is moved up by 0.45 eV, which makes the least direct gap 1.64 eV, as in HSE06. That is also its band gap.", "The transition across r²SCAN's least direct gap, at Γ, is weak: its Kane energy 2|p|²/m is 0.02 eV, as a mean over polarisations. The first transition at that point whose mean Kane energy is 1 eV or more lies 2.22 eV higher.", "Direct absorption that is under 1 per μm, but can still matter in a thick piece, begins at the least direct gap of 1.64 eV.", "Some polarisation reaches 1 per μm at 2.08 eV, and at 2.26 eV all of them do, a spread of 0.18 eV. The first polarisation lies at 19° from a and the last nearly perpendicular to the ab plane, 74° apart.", "Up to 9 eV, the mean ε₂, smoothed by 0.1 eV, has peaks of 1.0 at 2.6 eV and 11 at 5.1 eV.", "Light of 589 nm lies above the direct gap, so the index there is the real part of a complex one, which we haven't tested and which can change fast with the wavelength. The mean index rises by 0.1411 from 656 to 486 nm, for an Abbe number of 12.9, which doesn't count, since the crystal absorbs at or near those wavelengths.", "Sunlight (AM1.5G) offers 24.5 mA/cm² above the band gap of 1.64 eV, of which a film 500 nm thick on a mirror, with no reflection at its front, absorbs 12.4. With only the radiative loss of a perfect absorber with that gap, a film's efficiency would be 15.1%."]}, "run_times": {"this_property": ["HSE06 single point with band energies (9 atoms, 80 k-points, bands at 4 k-points): 26 s on 16 vCPUs (AMD EPYC).", "r²SCAN single point with independent-particle optics (9 atoms, 80 k-points, 135 bands, k·p interpolation between the k-points): 66 s on 4 vCPUs (AMD EPYC).", "r²SCAN single point with independent-particle optics (9 atoms, 80 k-points, 1 k-point for the optics, 62 empty bands): 20 s on 4 vCPUs (AMD EPYC).", "Together these used 13 vCPU-minutes."]}}